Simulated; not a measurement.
{"formula": "CaHfCu10", "space_group": "Pmmm", "property": "Bader charges", "method": {"name": "r²SCAN, with Bader's analysis of the density", "program": "our DFT code", "known_error": "In our tests on over 100 crystals, our DFT code's and VASP's mean charges of an element differed by 0.01 e in the median, and by about 0.3 e at most, in perchlorates, where our DFT code's match a calculation with all the electrons."}, "notes": ["Sites are numbered by element in the order of the structure's list, and are given only where an element's atoms differ by 0.05 e or more.", "A Bader charge is not an oxidation state: in a salt it's usually smaller, and in an alloy it also counts how the atoms share the space.", "Our own script averages the atoms' charges, and gives any maximum of the density on a bond between two like atoms of a non-metal or metalloid to those atoms.", "Electrons between the atoms, as in an electride, count as an atom's unless the density has a maximum there.", "The values leave out spin–orbit coupling."], "structure": {"cell": {"a": 4.014, "b": 4.93, "c": 8.537}, "sites": [["Ca", "1a", 0, 0, 0], ["Hf", "1g", 0, 0.5, 0.5], ["Cu", "1d", 0.5, 0, 0.5], ["Cu", "1f", 0.5, 0.5, 0], ["Cu", "2q", 0, 0, 0.3408], ["Cu", "2r", 0, 0.5, 0.1757], ["Cu", "4v", 0.5, 0.2575, 0.2615]], "relaxed_in": "r²SCAN", "starting_structure": "a calculated one from the Alexandria database"}, "values": {"mean_charges_e": {"Ca": 1.38, "Hf": 1.72, "Cu": -0.31}, "charges_of_unlike_sites_e": {"Cu1": -0.25, "Cu2": -0.3, "Cu3": -0.36, "Cu4": -0.36, "Cu5": -0.28}, "mean_basin_volumes_Å3": {"Ca": 13.1, "Hf": 15.1, "Cu": 14.1}}, "ground_state": {"method": "r²SCAN", "program": "our DFT code", "energy_above_hull_meV_per_atom": 57, "magnetic_order": "none"}, "run_times": {"this_property": ["Our DFT code, r²SCAN single point with Bader charges (12 atoms, 504 k-points): 82 s on 4 vCPUs (Intel Xeon)."]}}